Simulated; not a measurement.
{"formula": "Ca3Ni4As4", "space_group": "Immm", "property": "relaxed structure and formation energy", "method": {"name": "r²SCAN", "program": "dft", "known_error": "On compounds other than oxides and halides in our tests, it missed measured formation enthalpies by 0.06 eV per atom and volumes by 1.6% on average. Its competing phases and elements may have used any of our builds. Put on one zero, their energies agreed within 0.13 meV per atom in nine of ten, but about one magnetic run in fifty ended in another state."}, "notes": ["A learned potential took the relaxation's first steps, and DFT finished it. No distortion of lower symmetry was looked for, except any that an order of spins or orbitals brings, so the crystal may be unstable against one.", "The hull is built from a list of measured and predicted phases of these elements, in the same method. Most of those were relaxed by a learned potential and then loosely by DFT, which in a few left the potential's cell as it was.", "In our tests the cohesive energies of 22 transition metals missed by 0.4 eV per atom on average, and a compound carries its elements' errors in proportion.", "The states at the Fermi level are averaged over about 0.1 eV.", "A label such as Ca1 counts that element's sites, in the structure's order.", "The formation energy is relative to fcc Ca, ferromagnetic fcc Ni and black As (not its usual form).", "Our list of phases has no other structure of this formula, so none was compared."], "values": {"formation_energy_eV_per_atom": -0.83, "energy_above_hull_meV_per_atom": 1, "cohesive_energy_eV_per_atom": 4.13, "band_gap_eV": 0.0, "states_at_fermi_level_per_eV_per_atom": 0.53, "unenhanced_sommerfeld_coefficient_mJ_per_K2_per_mol_of_atoms": 1.25, "density_g_per_cm3": 5.59, "volume_Å3_per_atom": 17.68, "magnetic_order": "none", "dimensions_of_bonding": 3, "is_polar": false, "nearest_neighbours_Å": {"Ni–As": 2.25, "Ca–As": 3.01, "Ca–Ni": 3.09}, "neighbours": {"Ca1": "4 Ni at 3.09 Å and 8 As at 3.16 Å", "Ca2": "6 As (2 at 3.01 and 4 at 3.07 Å) and 8 Ni (6 at 3.11 and 2 at 3.14 Å) [CaAs₆ trigonal prism; 1 more As at 3.67 Å]", "Ni1": "4 As at 2.40 Å, 4 Ni at 2.86 Å and 4 Ca (2 at 3.11 and 2 at 3.14 Å) [NiAs₄ tetrahedron, angles 107 to 116°]", "Ni2": "3 As (2 at 2.25 and 1 at 2.31 Å) and 6 Ca (2 at 3.09 and 4 at 3.11 Å) [NiAs₃ trigonal plane]", "As1": "2 Ni at 2.25 Å (127° apart), 1 As at 2.64 Å and 6 Ca (2 at 3.01 and 4 at 3.16 Å)", "As2": "5 Ni (1 at 2.31 and 4 at 2.40 Å) and 4 Ca at 3.07 Å"}, "lowest_mixture_of_other_formulas": [{"formula": "CaNi3As2", "space_group": "C2/m", "share_of_atoms": 0.727, "formation_energy_eV_per_atom": -0.635, "structure_is_from": "Alexandria"}, {"formula": "Ca5As4", "space_group": "Cmce", "share_of_atoms": 0.273, "formation_energy_eV_per_atom": -1.354, "structure_is_by_analogy": true}], "energy_above_that_mixture_meV_per_atom": 1}, "structure": {"cell": {"a": 4.035, "b": 4.068, "c": 23.695}, "sites": [["Ca", "2a", 0, 0, 0], ["Ca", "4j", 0.5, 0, 0.1495], ["Ni", "4i", 0, 0, 0.2495], ["Ni", "4j", 0.5, 0, 0.4018], ["As", "4i", 0, 0, 0.4442], ["As", "4j", 0.5, 0, 0.3043]], "relaxed_in": "r²SCAN", "before_relaxation": {"source": "a calculated one from the Open Quantum Materials Database", "space_group": "Immm", "cell": {"a": 4.071, "b": 4.073, "c": 23.887}, "sites": [["Ca", "2a", 0, 0, 0], ["Ca", "4j", 0.5, 0, 0.1496], ["Ni", "4i", 0, 0, 0.2495], ["Ni", "4j", 0.5, 0, 0.4019], ["As", "4i", 0, 0, 0.4448], ["As", "4j", 0.5, 0, 0.3045]]}}, "notes_on_the_results": {"notes": ["Through its 8 As, Ca1 shares faces with 4 Ca, edges with 8 Ca and 4 Ni, and corners with 8 Ca and 8 Ni. Through its 6 As, Ca2 shares faces with 2 Ca, edges with 4 Ca and 8 Ni, and corners with 8 Ca (Ca–As–Ca 138°) and 8 Ni. Through its 4 As, Ni1 shares edges with 4 Ca and 4 Ni, and corners with 8 Ca and 8 Ni (Ni–As–Ni 114 to 123°). Through its 3 As, Ni2 shares edges with 6 Ca, and corners with 4 Ca and 6 Ni (Ni–As–Ni 122 to 127°).", "The relaxed crystal is itself among the listed phases, one from OQMD.", "No lower state came from starting with parallel or opposed spins."]}, "run_times": {"relaxation_and_ground_state": ["The learned potential PET-OMat, first guess at the structure, which DFT may not use (11 atoms): 9 s on 4 vCPUs (AMD EPYC).", "r²SCAN single point, 7 runs (11 atoms): from 17 s (200 k-points, light settings) to 73 s (200 k-points, spin-polarised, light settings) on 4 vCPUs, summing to 3.8 min.", "r²SCAN single point, 3 runs (22 atoms, 100 k-points, spin-polarised, light settings): 29 to 45 s each on 16 vCPUs (AMD EPYC), summing to 1.8 min.", "r²SCAN single point (22 atoms, 100 k-points, spin-polarised, light settings): 4 s on one H100 GPU.", "r²SCAN relaxation (11 atoms, 200 k-points, 5 steps): 20 s on 4 vCPUs (AMD EPYC 9R45).", "r²SCAN single point with band energies (11 atoms, 240 k-points, bands at 186 k-points): 20 s on 16 vCPUs (Intel Xeon).", "Together these used 51 vCPU-minutes and 4 s of an H100."]}}